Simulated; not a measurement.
{"formula": "Tl3PO4", "space_group": "P6_3", "property": "band gap under pressure", "method": {"name": "r²SCAN, from cells of slightly less and more volume with the shape and atoms relaxed, at 0 K", "program": "dft", "known_error": "In our tests of r²SCAN on nine mostly stiff crystals without moments, the gap's dE/d ln V was on average 1.0 eV from the measured one and its dE/dP 7 meV per GPa, though a soft crystal's error per GPa can be many times that."}, "notes": ["The slopes leave out spin–orbit coupling, which can change them.", "The remaining notes are on the crystal's structure and ground state.", "The gap in r²SCAN is typically 20 to 30% too narrow, by our tests.", "With spin–orbit coupling a gap in r²SCAN is usually too narrow, so it needn't be nearer the real one than the gap without."], "caution": "Some of these results are doubtful; see the notes after them.", "values": {"gap_slope_with_pressure_meV_per_GPa": -86.5, "gap_slope_with_log_volume_eV": 1.08, "least_direct_gap_slope_with_log_volume_eV": 0.76, "hydrostatic_bulk_modulus_GPa": 12.5}, "structure": {"cell": {"a": 8.527, "c": 5.088}, "sites": [["Tl", "6c", 0.0904, 0.3594, 0], ["P", "2b", "1/3", "2/3", 0.4871], ["O", "2b", "1/3", "2/3", 0.1794], ["O", "6c", 0.1383, 0.5374, 0.5829]], "relaxed_in": "r²SCAN", "starting_structure": "a calculated one from the Materials Project"}, "ground_state": {"method": "r²SCAN", "program": "dft", "energy_above_hull_meV_per_atom": 0, "band_gap_eV": 2.97, "band_gap_with_spin_orbit_eV": 2.81, "magnetic_order": "none"}, "notes_on_the_results": {"notes": ["With 2% less and more volume (steps of 0.02 in ln V), and the shape and atoms relaxed, the pressure changes by +0.26 and −0.24 GPa, which is a bulk modulus of 12.5 GPa. Each 1% of volume changes a by 0.49% and c by 0.01%.", "The r²SCAN gap changes by −21 meV when squeezed and by +22 meV when stretched, so dE/d ln V is 1.08 eV and dE/dP is −86.5 meV per GPa.", "The least direct gap changes by −13 meV when squeezed and by +17 meV when stretched, so its dE/d ln V is 0.76 eV and its dE/dP is −60.5 meV per GPa.", "A slope of under 1 eV in the volume is within the method's error, so even its sign is unsure."]}, "run_times": {"this_property": ["r²SCAN relaxation in a fixed cell, 5 runs (16 atoms, 200 k-points): from 11 s (1 step) to 36 s (5 steps) on 16 vCPUs (AMD EPYC), summing to 97 s.", "r²SCAN single point with band energies, 3 runs (16 atoms, 45 k-points, bands at 30 k-points): 27 s each on 4 vCPUs (AMD EPYC), summing to 81 s.", "Together these used 31 vCPU-minutes."]}}